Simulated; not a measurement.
{"formula": "SrCo2Ga", "space_group": "R-3m", "property": "optical response and colour of a metal", "method": {"name": "r²SCAN", "program": "dft", "known_error": "In our tests on 21 metals, its reflectance near 633 nm missed the measured one by 4 percentage points in the median, but by 19 to 28 in copper, TiN and AuAl₂, and in an earlier test by 38 in VN."}, "notes": ["The spectrum is that of independent particles, without local fields or spin–orbit coupling. The free electrons' damping isn't calculated, but taken as 0.1 eV. The transitions between bands are smeared by 0.1 eV, and their lifetimes, which would smooth peaks and dips, are left out.", "A reflectance is a flat surface's at normal incidence, and the colour is that of its mirror reflection in daylight. They and ε are means over polarisations. The film is free-standing and has that mean ε, and the sunlight is AM1.5G. The sphere is far smaller than the wavelength, and a value for a range is a mean over photon energy. The dip is the lowest clear local minimum from 390 to 750 nm, and its place is only rough.", "These are the figures of the magnetic order that is given, and can change much with that order. The plasma energy and colour can be far off if the moments are false.", "The lowest plasmon is taken as the first energy at which ε₁ rises through zero with an ε₂ under 2, or under 5 if that zero is sharp. The strongest peak of energy loss can lie far higher.", "The remaining notes are on the crystal's structure and ground state.", "r²SCAN puts the magnetic metals Cr, Fe and Co too low in energy beside many of their compounds, so one that has been made can seem unstable, most of all where that element is among its competing phases.", "r²SCAN can give a metal moments that are too large, or that the real one lacks, and can choose the wrong order."], "values": {"unscreened_plasma_energy_of_free_electrons_eV": 4.43, "least_unscreened_plasma_energy_over_polarisations_eV": 0.73, "polarisation_of_plasmon_and_onset": "across c", "lowest_plasmon_eV": 5.81, "interband_onset_eV": null, "reflectance_percent": {"450 nm": 48, "550 nm": 48, "633 nm": 49, "650 nm": 50}, "permittivity_at_633_nm": {"ε1": -1.8, "ε2": 13}, "dip_in_reflectance": {"wavelength_nm": 510, "reflectance_percent": 43}, "interband_ε2": {"0.5 eV": 3.9, "0.75 eV": 7.1, "1 eV": 12, "1.25 eV": 22, "1.5 eV": 22, "2 eV": 13, "3 eV": 9.7, "5 eV": 4.4}, "plasmonic_quality_−ε1/ε2_at_633_nm": 0.14, "colour_CIELAB": {"L*": 74, "a*": 3, "b*": 1, "C*": 3}, "sunlight_absorbed_by_an_opaque_piece_percent": 45, "daylight_through_a_10_nm_film_percent": 37, "width_of_hyperbolic_range_eV": 0.64, "absorption_of_a_small_sphere_in_water_um2_per_um3": {"400 to 700 nm": 22, "700 to 1350 nm": 6.7}, "mean_interband_ε2_from_800_to_2500_nm": 14}, "structure": {"cell": {"a": 4.164, "c": 16.25}, "sites": [["Sr", "3a", 0, 0, 0], ["Co", "6c", 0, 0, 0.1785], ["Ga", "3b", 0, 0, 0.5]], "relaxed_in": "r²SCAN", "starting_structure": "a calculated one from the Alexandria database"}, "ground_state": {"method": "r²SCAN", "program": "dft", "energy_above_hull_meV_per_atom": 112, "magnetic_order": "antiferromagnetic"}, "notes_on_the_results": {"notes": ["The free electrons' plasma energy is 4.43 eV (5.4 across c and 0.7 along c). The plasmon is given for light polarised across c, where the crystal conducts best. That polarisation's ε₁ first rises through zero at 4.58 eV, but with an ε₂ of 3.8 that is too damped to count as a plasmon. With such a loss a zero counts only if its width is under a fifth of its energy, and this one's width is 2.07 eV. The lowest zero that is sharp, or has little loss, is the plasmon at 5.81 eV. By axis, the lowest plasmons are: 5.81 eV (a zero at 4.58 eV is too damped) across c and none under 8 eV (a zero at 0.12 eV is too damped) along c.", "Up to 8 eV, the mean ε₂ of the transitions between bands has local peaks of 24 at 1.4 eV, 4.6 at 5.0 eV and 5.2 at 7.5 eV. For light polarised across c, the ε₂ of the transitions between bands is already over 1 at 0.3 eV, the lowest energy that is looked at, so no onset is given. A clear window, in which it stays under 1 just above the plasmon, is looked for only where the plasmon lies under 5 eV.", "At 633 nm, depending on the polarisation, it reflects 52% across c and 42% along c, a contrast of 10 points.", "Between 0.5 and 5 eV, a small sphere of it in water absorbs with its most prominent peak at 4.16 eV, where its cross-section for each volume is 96 μm² per μm³ and ε is −2.5 + 3.5i for the polarisation that absorbs most. The sphere's plasmon needs ε₁ near −3.5 and a small ε₂.", "From 0.3 eV, the lowest energy that is looked at, to 0.94 eV the crystal is hyperbolic: ε₁ is negative for one polarisation and positive for another, and in both larger in size than ε₂. The loss matters least at 0.54 eV, where ε is −89 + 23i across c and 23 + 1.8i along c. Its upper end is set by the negative ε₁, and just beyond it ε is −13 + 13i across c."]}, "run_times": {"this_property": ["r²SCAN single point with independent-particle optics (8 atoms, 1,352 k-points, 135 bands, k·p interpolation between the k-points, spin-polarised): 1.7 min on 16 vCPUs (Intel Xeon)."]}}